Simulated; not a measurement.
{"formula": "LaPtAu", "space_group": "Pmma", "property": "Bader charges", "method": {"name": "r²SCAN, with Bader's analysis of the density", "program": "our DFT code", "known_error": "In our tests on over 100 crystals, our DFT code's and VASP's mean charges of an element differed by 0.01 e in the median, and by about 0.3 e at most, in perchlorates, where our DFT code's match a calculation with all the electrons."}, "notes": ["Sites are numbered by element in the order of the structure's list, and are given only where an element's atoms differ by 0.05 e or more.", "A Bader charge is not an oxidation state: in a salt it's usually smaller, and in an alloy it also counts how the atoms share the space.", "Our own script averages the atoms' charges, and gives any maximum of the density on a bond between two like atoms of a non-metal or metalloid to those atoms.", "Electrons between the atoms, as in an electride, count as an atom's unless the density has a maximum there.", "The values leave out spin–orbit coupling."], "caution": "The crystal's structure or ground state is in some doubt; see the notes after the results.", "values": {"mean_charges_e": {"La": 1.66, "Pt": -0.97, "Au": -0.68}, "charges_of_unlike_sites_e": {"Pt1": -0.67, "Pt2": -1.13, "Au1": -0.61, "Au2": -0.72}, "mean_basin_volumes_Å3": {"La": 20.4, "Pt": 23.4, "Au": 24.5}}, "structure": {"cell": {"a": 13.365, "b": 3.955, "c": 7.761}, "sites": [["La", "2e", 0.25, 0, 0.1839], ["La", "4i", 0.0553, 0, 0.7542], ["Pt", "2e", 0.25, 0, 0.5624], ["Pt", "4j", 0.0937, 0.5, 0.0703], ["Au", "2f", 0.25, 0.5, 0.8226], ["Au", "4j", 0.1096, 0.5, 0.438]], "relaxed_in": "r²SCAN", "starting_structure": "a calculated one from the Alexandria database"}, "ground_state": {"method": "r²SCAN", "program": "our DFT code", "energy_above_hull_meV_per_atom": 23, "magnetic_order": "none"}, "notes_on_the_results": {"notes": ["The remaining notes are on the crystal's structure and ground state.", "The crystal lies 23 meV per atom above another structure of this formula, one from our own calculations in space group Pnma."]}, "run_times": {"this_property": ["Our DFT code, r²SCAN single point with Bader charges (18 atoms, 240 k-points): 29 s on 16 vCPUs (AMD EPYC)."]}}